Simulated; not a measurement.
{"formula": "CaAlSiO4F", "space_group": "C2/c", "property": "band gap", "method": {"name": "HSE06, without phonons or spin–orbit coupling, but for the values that name the coupling", "program": "dft"}, "structure": {"cell": {"a": 6.445, "b": 8.502, "c": 6.922, "beta": 114.81}, "sites": [["Ca", "4e", 0, 0.3357, 0.25], ["Al", "4a", 0, 0, 0], ["Si", "4e", 0, 0.6855, 0.25], ["O", "8f", 0.0981, 0.2054, 0.6113], ["O", "8f", 0.1959, 0.4345, 0.9076], ["F", "4e", 0, 0.0677, 0.25]], "relaxed_in": "r²SCAN", "starting_structure": "a measured one from the Crystallography Open Database"}, "values": {"band_gap_eV": 7.27, "gap_type": "direct", "valence_top_at": "Γ", "conduction_bottom_at": "Γ", "least_direct_gap_eV": 7.27, "band_gap_with_spin_orbit_eV": 7.27}, "ground_state": {"method": "r²SCAN", "program": "dft", "energy_above_hull_meV_per_atom": 0, "band_gap_eV": 6.18, "magnetic_order": "none"}, "notes_on_the_results": {"notes": ["Spin–orbit coupling doesn't change the gap in r²SCAN on this structure, and so is taken not to change HSE06's."], "on_the_method": {"known_error": "In our tests on 19 crystals other than halides to which it gave over 6 eV, HSE06 missed the measured gap, mostly an edge of absorption, by 0.65 eV on average, and was usually too narrow."}}, "run_times": {"this_property": ["HSE06 single point (16 atoms, 30 k-points): 15 s on 16 vCPUs (AMD EPYC).", "r²SCAN+SOC single point with band energies (16 atoms, 63 k-points, with a search for the band edges): 61 s on 16 vCPUs (AMD EPYC).", "Together these used 20 vCPU-minutes.", "Of these, the runs added for a study of the band edges with spin–orbit coupling used 16 vCPU-minutes."]}}